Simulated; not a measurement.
{"formula": "CuAu6Zn", "space_group": "P4/mmm", "property": "electric field gradients and quadrupole couplings", "method": {"name": "r²SCAN", "program": "dft", "known_error": "These runs use's own PAW data, which differ from the ground state's."}, "notes": ["The gradients are for atoms at rest. Vzz is the tensor's principal value of largest size. A coupling is the size of eQVzz/h, for the isotope's tabulated quadrupole moment Q (Stone, IAEA, INDC(NDS)-0833, 2021). A site's number counts its element's sites in the structure's order.", "Spin–orbit coupling is left out, which can move the gradients at and beside Au. In our tests it moved some heavy elements' by next to nothing, and Bi's in Bi₂Se₃ by over half."], "caution": "Some of these results are doubtful; see the notes after them.", "values": {"sites": {"Cu": {"Vzz_1e21_V_per_m2": null}, "Au1": {"Vzz_1e21_V_per_m2": -7.52, "asymmetry": 0.82, "Vzz_axis": "along c", "isotope": "197Au", "quadrupole_coupling_size_MHz": 99.4, "highest_NQR_line_MHz": 55.0}, "Au2": {"Vzz_1e21_V_per_m2": -7.58, "asymmetry": 0.08, "Vzz_axis": "at right angles to c", "isotope": "197Au", "quadrupole_coupling_size_MHz": 100, "highest_NQR_line_MHz": 50.2}, "Zn": {"Vzz_1e21_V_per_m2": null}}}, "structure": {"cell": {"a": 5.713, "c": 4.014}, "sites": [["Cu", "1a", 0, 0, 0], ["Au", "2f", 0, 0.5, 0], ["Au", "4k", 0.2488, 0.2488, 0.5], ["Zn", "1c", 0.5, 0.5, 0]], "relaxed_in": "r²SCAN", "starting_structure": "a calculated one from the Alexandria database"}, "ground_state": {"method": "r²SCAN", "program": "dft", "energy_above_hull_meV_per_atom": 18, "magnetic_order": "none"}, "notes_on_the_results": {"notes": ["In 10²¹ V/m², Vzz comes out as +0.05 (asymmetry 0.00) at Cu and under 0.005 in size at Zn. That isn't given as a value, since it changes much with the k-points.", "At Au1, a coarser mesh of k-points changes the gradient by 7%.", "By Löwdin's projections in the DFT code, Au1's d orbitals hold 9.77 electrons, and dxy + dx²−y² − (dxz + dyz)/2 − dz² is +0.01, with z along the axis of Vzz; Au2's d orbitals hold 9.77 electrons, and dxy + dx²−y² − (dxz + dyz)/2 − dz² is +0.02, with z along the axis of Vzz. These counts move charge from anions to cations, so they compare only between sites with like neighbours, and to about 0.03 electron. A positive imbalance makes Vzz more positive, but uneven p orbitals, which aren't counted, often outweigh it.", "The gradient at Au1 and Au2 is less sure than the known error says. Those of linear gold(I) were 11 to 38% too small, and those of square-planar gold(III) up to 1.9 mm/s off, most of all where the measured one is near zero.", "Where the asymmetry is near 1, Vzz's sign and axis say little."]}, "run_times": {"this_property": ["r²SCAN single point with electric field gradients (8 atoms, 2,800 k-points): 80 s on 4 vCPUs (Intel Xeon).", "r²SCAN single point with electric field gradients on a coarser k-mesh as a check (8 atoms, 1,408 k-points): 50 s on 4 vCPUs (Intel Xeon).", "r²SCAN single point (8 atoms, 648 k-points): 27 s on 4 vCPUs (AMD EPYC).", "Together these used 10 vCPU-minutes."]}}